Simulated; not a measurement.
{"formula": "KTi2Se4", "space_group": "P2/m", "property": "magnetic ground state among collinear orders", "method": {"name": "r²SCAN+rVV10", "program": "dft", "known_error": "On metals with no moment on V to Ni or in an f shell in our tests, it told rightly whether a magnet has a net moment or is an antiferromagnet in 4 of 7, gave moments to 7 of 18 that have no magnetic order, and made weak magnets' moments several times too large. Its competing phases and elements may have used any of our builds. Put on one zero, their energies agreed within 0.13 meV per atom in nine of ten, but about one magnetic run in fifty ended in another state."}, "notes": ["The moments are spins alone, and a site's is that within a sphere whose radius is about 0.4 of its atom's shortest bond.", "A label such as Ti1 counts that element's sites, in the structure's order.", "The polarisation is averaged over about 0.1 eV.", "Without a U, r²SCAN+rVV10 can turn an insulating sulfide or selenide with moments into a metal, as r²SCAN did GaV₄S₈ in our tests, though most such metals had no gap in HSE06 either."], "caution": "Some of these results are doubtful; see the notes after them.", "values": {"magnetic_order": "ferromagnetic", "kind_of_order_is_decided_in_this_method": false, "net_moment_μB_per_formula_unit": 1.0, "magnetisation_T": 0.064, "site_moments_μB": {"Ti1": 0.47, "Ti2": 0.43, "Se1": -0.04, "Se2": -0.03}, "spin_polarisation_at_fermi_level_percent": 96, "whole_band_gap_of_the_insulating_spin_eV": 0.45, "list_of_orders": [{"order": "parallel spins", "energy_meV_per_magnetic_atom": 0}, {"order": "spins opposed in none of the Ti1–Ti2 pairs at 3.61 Å, none of the Ti1–Ti1 pairs at 3.65 Å and all at 7.99 Å", "energy_meV_per_magnetic_atom": 0.1}, {"order": "spins opposed in half of the Ti1–Ti2 pairs at 3.61 Å, none of the Ti1–Ti1 pairs at 3.65 Å and none at 7.99 Å (0.2 μB on Ti)", "energy_meV_per_magnetic_atom": 10.0}]}, "structure": {"cell": {"a": 6.22, "b": 3.652, "c": 7.986, "beta": 90.48}, "sites": [["K", "1a", 0, 0, 0], ["Ti", "1c", 0, 0, 0.5], ["Ti", "1h", 0.5, 0.5, 0.5], ["Se", "2m", 0.3384, 0, 0.6883], ["Se", "2n", 0.1651, 0.5, 0.311]], "relaxed_in": "r²SCAN+rVV10", "starting_structure": "a calculated one, made by putting other elements into a structure from the Materials Project or the Crystallography Open Database and relaxing it with the learned potential PET-OMat"}, "ground_state": {"method": "r²SCAN+rVV10", "program": "dft", "energy_above_hull_meV_per_atom": 4}, "notes_on_the_results": {"notes": ["By their coarse meshes of k-points, the list's energies can be several meV off.", "The magnetic order is undecided, since the lowest states are too close to rank with confidence. One of them has opposed spins and no net moment, and the values are for another. DFT often gives a metal weak moments that the real one lacks, so this one's may not be real.", "This is the lowest state found from 13 collinear starts. The list's distances and energies, per Ti, are from rougher runs with fewer k-points, on the structure relaxed from parallel spins. With the full k-points, and relaxed only where that promised a gain, the best other state lies 0.2 meV per Ti higher. The list leaves out further states, from +10.2 up.", "It is a half-metal, with its gap in the minority spin."]}}